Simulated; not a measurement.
{"formula": "Sb", "space_group": "R-3m", "property": "relaxed structure and ground state", "method": {"name": "RPBE", "program": "dft", "in_general": "The crystal is relaxed with density functional theory in a plane-wave PAW code, using RPBE, a GGA functional, with spin. DFT starts from a learned potential's guess (PET-MAD or PET-OMat) where that lies near the starting structure, and from the starting structure too where the guess goes far. A few collinear magnetic orders are tried wherever a moment survives, and the relaxation keeps the starting symmetry unless such an order lowers it. All this is at 0 K, for perfectly ordered crystals, without zero-point energy, spin–orbit coupling, a Hubbard U or long-range dispersion forces."}, "structure": {"cell": {"a": 4.398, "c": 11.978}, "sites": [["Sb", "6c", 0, 0, 0.2303]], "relaxed_in": "RPBE", "starting_structure": "a measured one from the Crystallography Open Database", "before_relaxation": {"space_group": "R-3m", "cell": {"a": 4.308, "c": 11.274}, "sites": [["Sb", "6c", 0, 0, 0.2335]]}}, "values": {"volume_Å3_per_atom": 33.43, "density_g_per_cm3": 6.05, "formation_energy_eV_per_atom": 0.0, "band_gap_eV": 0.0, "magnetic_order": "none"}, "measured": ["Measured at 299 K: a = 4.308 Å and c = 11.274 Å (Schiferl and Barrett, Journal of Applied Crystallography, 1969; COD 9009655). The relaxed volume is 10.7% larger. In the measured cell, the relaxed fractional coordinates put every atom within 0.04 Å of its measured place."], "notes_on_the_results": {"notes": ["Relaxed Sb: space group R-3m, 2 atoms in the primitive cell, 33.43 Å³ per atom, 6.05 g/cm³", "Neighbours: Sb has 3 Sb at 2.96 Å [trigonal pyramid].", "The strongest bonds, judged by their lengths, form layers, and the shortest contact between those is Sb–Sb at 3.54 Å.", "Formation energy: 0.000 eV per atom, from rhombohedral Sb (space group R-3m).", "Magnetism: no moments survive from a start with parallel spins.", "Band gap (RPBE): none, as the valence and conduction bands overlap, by at least 0.37 eV. The density of states at the Fermi level, averaged over about 0.1 eV, is 0.10 per eV per atom."]}, "run_times": {"this_calculation": ["RPBE single point (2 atoms, 162 k-points, spin-polarised): 3 s on 4 vCPUs (Intel Xeon).", "RPBE relaxation, 3 runs (2 atoms): from 10 s (320 k-points, 10 steps) to 39 s (15×15×15 k-mesh, 6 steps) on 4 vCPUs (Intel Xeon), summing to 76 s.", "RPBE single point with band energies, 4 runs (2 atoms, 9×9×9 k-mesh): from 2 s (bands at 42 k-points) to 14 s (bands at 1,173 k-points) on 4 vCPUs (Intel Xeon), summing to 24 s.", "Together these used 6.9 vCPU-minutes."]}}